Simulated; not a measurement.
{"formula": "HfTi2Al5", "space_group": "I4/mmm", "property": "electric field gradients and quadrupole couplings", "method": {"name": "r²SCAN", "program": "dft", "known_error": "In our tests on 74 crystals, 83 quadrupole couplings of various elements lay typically 10% from the measured ones, and within 25% four times in five, though small ones can be far off."}, "notes": ["The gradients are for atoms at rest. Vzz is the tensor's principal value of largest size. A coupling is the size of eQVzz/h, for the isotope's tabulated quadrupole moment Q (Stone, IAEA, INDC(NDS)-0833, 2021). A site's number counts its element's sites in the structure's order.", "Spin–orbit coupling is left out, which can move the gradients at and beside Hf. In our tests it moved some heavy elements' by next to nothing, and Bi's in Bi₂Se₃ by over half."], "caution": "Some of these results are doubtful; see the notes after them.", "values": {"sites": {"Hf": {"Vzz_1e21_V_per_m2": -1.62, "asymmetry": 0.0, "isotope": "177Hf", "quadrupole_coupling_size_MHz": 132, "highest_NQR_line_MHz": 28.3}, "Ti": {"Vzz_1e21_V_per_m2": 2.48, "asymmetry": 0.0, "isotope": "49Ti", "quadrupole_coupling_size_MHz": 14.8, "highest_NQR_line_MHz": 3.18}, "Al1": {"Vzz_1e21_V_per_m2": 3.13, "asymmetry": 0.0, "Vzz_axis": "along c", "isotope": "27Al", "quadrupole_coupling_size_MHz": 11.1, "highest_NQR_line_MHz": 3.33}, "Al2": {"Vzz_1e21_V_per_m2": 1.77, "asymmetry": 0.68, "Vzz_axis": "at right angles to c", "isotope": "27Al", "quadrupole_coupling_size_MHz": 6.29, "highest_NQR_line_MHz": 1.75}}}, "structure": {"cell": {"a": 3.985, "c": 16.543}, "sites": [["Hf", "2a", 0, 0, 0], ["Ti", "4e", 0, 0, 0.2429], ["Al", "2b", 0, 0, 0.5], ["Al", "8g", 0, 0.5, 0.129]], "relaxed_in": "r²SCAN", "starting_structure": "a calculated one from the Alexandria database"}, "ground_state": {"method": "r²SCAN", "program": "dft", "energy_above_hull_meV_per_atom": 15, "magnetic_order": "none"}, "notes_on_the_results": {"notes": ["By Löwdin's projections, Al1's p orbital along the axis of Vzz holds 0.58 electrons, and the two across it 0.77 each on average; Al2's p orbital along the axis of Vzz holds 0.70 electrons, and the two across it 0.83 each on average. These counts move charge from anions to cations, so they compare only between sites with like neighbours, and to about 0.03 electron. In our tests an imbalance of under 0.2 electron followed the gradient poorly.", "At Hf and Ti, a coarser mesh of k-points may change the gradient by up to a quarter, or by 0.04 × 10²¹ V/m² where it is small."]}, "run_times": {"this_property": ["r²SCAN single point with electric field gradients (8 atoms, 3,087 k-points): 9 s on 16 vCPUs (AMD EPYC).", "r²SCAN single point with electric field gradients (8 atoms, 1,600 k-points): 15 s on 4 vCPUs (AMD EPYC).", "r²SCAN single point (8 atoms, 675 k-points): 13 s on 4 vCPUs (AMD EPYC).", "Together these used 4.3 vCPU-minutes."]}}